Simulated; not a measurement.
{"formula": "Cu2MoO4(SeO3)", "space_group": "P2_1/c", "property": "band gap and magnetic moments under pressure", "method": {"name": "r²SCAN+rVV10, from cells of slightly less and more volume with the shape and atoms relaxed, at 0 K", "program": "dft", "known_error": "In our tests of r²SCAN on nine mostly stiff crystals without moments, the gap's dE/d ln V was on average 1.0 eV from the measured one and its dE/dP 7 meV per GPa, though a soft crystal's error per GPa can be many times that, and those tests say nothing of a magnet's slopes."}, "notes": ["Its molecules, chains or layers are only weakly bound to one another, so the modulus, and any slope per GPa, is rough.", "The remaining notes are on the crystal's structure and ground state.", "r²SCAN binds monovalent Cu in oxides too weakly against divalent Cu and the metal, by about 0.1 eV for each Cu atom in our test against measurement. So it makes Cu₂O unstable against CuO and Cu, though the real one is stable.", "Without a U, the gap in r²SCAN+rVV10 of a compound with moments on an open d shell can be several times too narrow.", "r²SCAN+rVV10 can choose the wrong magnetic order, or give one to a crystal that really has none."], "structure": {"cell": {"a": 8.055, "b": 8.986, "c": 8.349, "beta": 104.83}, "sites": [["Cu", "4e", 0.1858, 0.008, 0.4728], ["Cu", "4e", 0.1882, 0.0073, 0.1192], ["Mo", "4e", 0.3792, 0.7082, 0.343], ["Se", "4e", 0.184, 0.1736, 0.7952], ["O", "4e", 0.0645, 0.1146, 0.6065], ["O", "4e", 0.0646, 0.109, 0.9222], ["O", "4e", 0.1129, 0.1418, 0.2788], ["O", "4e", 0.2832, 0.6053, 0.8206], ["O", "4e", 0.3192, 0.6022, 0.16], ["O", "4e", 0.3275, 0.6075, 0.5047], ["O", "4e", 0.3995, 0.2295, 0.1071]], "relaxed_in": "r²SCAN+rVV10", "starting_structure": "a measured one from the Crystallography Open Database"}, "values": {"gap_slope_with_pressure_meV_per_GPa": -31.0, "gap_slope_with_log_volume_eV": 1.68, "least_direct_gap_slope_with_log_volume_eV": 1.56, "log_moment_slope_with_log_volume": 0.05, "hydrostatic_bulk_modulus_GPa": 54.1}, "ground_state": {"method": "r²SCAN+rVV10", "program": "dft", "energy_above_hull_meV_per_atom": 19, "band_gap_eV": 1.21, "magnetic_order": "antiferromagnetic"}, "notes_on_the_results": {"notes": ["With 2% less and more volume (steps of 0.02 in ln V), and the shape and atoms relaxed, in the same magnetic order, the pressure changes by +1.17 and −0.99 GPa, which is a bulk modulus of 54.1 GPa. Each 1% of volume changes a by 0.63%, b by 0.26% and c by 0.06%, and the angles too.", "The r²SCAN+rVV10 gap changes by −35 meV when squeezed and by +32 meV when stretched, so dE/d ln V is 1.68 eV and dE/dP is −31.0 meV per GPa.", "The least direct gap changes by −32 meV when squeezed and by +31 meV when stretched, so its dE/d ln V is 1.56 eV and its dE/dP is −28.8 meV per GPa.", "The integral of the spin density's size, which is 0.18 μB per atom, changes by −0.10% when squeezed and by +0.11% when stretched, so d ln m/d ln V is 0.05."]}, "run_times": {"this_property": ["r²SCAN+rVV10 relaxation in a fixed cell, 7 runs (44 atoms, 72 k-points, spin-polarised): from 2.2 min (2 steps) to 6.3 min (6 steps) on 16 vCPUs (Intel Xeon), summing to 33 min.", "r²SCAN+rVV10 single point with band energies, 3 runs (44 atoms, 72 k-points, bands at 69 k-points, spin-polarised): 2.0 to 2.4 min each on 16 vCPUs (Intel Xeon), summing to 6.6 min.", "Together these used 11 vCPU-hours."]}}